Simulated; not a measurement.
{"formula": "CuInSiSe4", "space_group": "I-4", "property": "effective masses", "method": {"name": "r²SCAN+rVV10 without spin–orbit coupling or phonons, as the bare bands' conductivity masses, averaged over each edge's carriers at 300 K", "program": "The DFT code and BoltzTraP2 26.3.1", "known_error": "In our tests against HSE06 with spin–orbit coupling, r²SCAN's mean masses were 8% off for the electrons of 12 semiconductors and 13% off for the holes of nine, which were mostly too light."}, "notes": ["A carrier's mass is the harmonic mean over directions.", "The distance to the next band is the least at one k-point, among the states within 0.1 eV of the edge.", "Spin–orbit coupling on its heavy atoms can change the masses markedly.", "Spin–orbit coupling splits a degenerate valence top, and can make the holes' density-of-states mass lighter.", "The remaining notes are on the crystal's structure and ground state.", "r²SCAN+rVV10 puts Cu's and Ag's filled d levels too high, so such a compound's gap is typically 0.6 to 1.1 eV too narrow, and can close."], "values": {"electron_mass_mₑ": 0.21, "electron_masses_by_direction_mₑ": {"in the ab plane": 0.17, "along c": 0.41}, "electron_density_of_states_mass_mₑ": 0.22, "effective_density_of_conduction_states_at_300_K_per_cm3": 2.5e+18, "conduction_bottom_at": "Γ", "distance_to_the_next_conduction_band_eV": 1.21, "hole_mass_mₑ": 1.0, "hole_masses_by_direction_mₑ": {"in the ab plane": 0.95, "along c": 1.1}, "hole_density_of_states_mass_mₑ": 1.8, "effective_density_of_valence_states_at_300_K_per_cm3": 6.1e+19, "valence_top_at": "Γ", "distance_to_the_next_valence_band_eV": 0.0}, "structure": {"cell": {"a": 5.78, "c": 10.32}, "sites": [["Cu", "2a", 0, 0, 0], ["In", "2b", 0, 0, 0.5], ["Si", "2c", 0, 0.5, 0.25], ["Se", "8g", 0.2279, 0.2422, 0.1402]], "relaxed_in": "r²SCAN+rVV10", "starting_structure": "a calculated one, made by putting other elements into a structure from the Materials Project or the Crystallography Open Database and relaxing it with the learned potential PET-OMat"}, "ground_state": {"method": "r²SCAN+rVV10", "program": "dft", "energy_above_hull_meV_per_atom": 0, "magnetic_order": "none"}, "notes_on_the_results": {"notes": ["Two bands meet at the valence top."]}, "run_times": {"this_property": ["r²SCAN+rVV10 single point with band energies, 2 runs (7 atoms, 4×4×4 k-mesh): 13 s (bands at 48 k-points) and 18 s (bands at 88 k-points) on 4 vCPUs (AMD EPYC).", "r²SCAN+rVV10 single point with band energies, 4 runs (7 atoms, 4×4×4 k-mesh): from 10 s (bands at 320 k-points) to 20 s (bands at 287 k-points) on 16 vCPUs (AMD EPYC), summing to 62 s.", "BoltzTraP2, band interpolation and Boltzmann transport (7 atoms, 4 bands, 659 irreducible k-points): 26 s on 4 vCPUs (AMD EPYC).", "Together these used 20 vCPU-minutes."]}}